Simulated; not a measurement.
{"formula": "NbPd14Au", "space_group": "P4/mmm", "property": "optical response and colour of a metal", "method": {"name": "r²SCAN", "program": "dft", "known_error": "In our tests on 21 metals, its reflectance near 633 nm missed the measured one by 4 percentage points in the median, but by 19 to 28 in copper, TiN and AuAl₂, and in an earlier test by 38 in VN."}, "notes": ["The spectrum is that of independent particles, without local fields or spin–orbit coupling. The free electrons' damping isn't calculated, but taken as 0.1 eV. The transitions between bands are smeared by 0.1 eV, and their lifetimes, which would smooth peaks and dips, are left out.", "A reflectance is a flat surface's at normal incidence, and the colour is that of its mirror reflection in daylight. They and ε are means over polarisations. The film is free-standing and has that mean ε, and the sunlight is AM1.5G. The sphere is far smaller than the wavelength, and a value for a range is a mean over photon energy.", "The lowest plasmon is taken as the first energy at which ε₁ rises through zero with an ε₂ under 2, or under 5 if that zero is sharp. The strongest peak of energy loss can lie far higher. Over 8 eV ε₁ often grazes zero, so the plasmon can be many eV wide, and another zero could have counted. Its energy hasn't been tested against measurement."], "structure": {"cell": {"a": 5.608, "c": 7.729}, "sites": [["Nb", "1a", 0, 0, 0], ["Pd", "1b", 0, 0, 0.5], ["Pd", "1d", 0.5, 0.5, 0.5], ["Pd", "2e", 0, 0.5, 0.5], ["Pd", "2f", 0, 0.5, 0], ["Pd", "8r", 0.2452, 0.2452, 0.2467], ["Au", "1c", 0.5, 0.5, 0]], "relaxed_in": "r²SCAN", "starting_structure": "a calculated one from the Alexandria database"}, "values": {"unscreened_plasma_energy_of_free_electrons_eV": 4.07, "least_unscreened_plasma_energy_over_polarisations_eV": 3.49, "polarisation_of_plasmon_and_onset": "across c", "lowest_plasmon_eV": 8.15, "interband_onset_eV": null, "reflectance_percent": {"450 nm": 62, "550 nm": 68, "633 nm": 69, "650 nm": 69}, "permittivity_at_633_nm": {"ε1": -14, "ε2": 24}, "interband_ε2": {"0.5 eV": 113, "0.75 eV": 86, "1 eV": 62, "1.25 eV": 47, "1.5 eV": 35, "2 eV": 24, "3 eV": 13, "5 eV": 5.6}, "plasmonic_quality_−ε1/ε2_at_633_nm": 0.56, "colour_CIELAB": {"L*": 86, "a*": -1, "b*": 4, "C*": 4}, "sunlight_absorbed_by_an_opaque_piece_percent": 29, "daylight_through_a_10_nm_film_percent": 19, "width_of_hyperbolic_range_eV": 0.0, "absorption_of_a_small_sphere_in_water_um2_per_um3": {"400 to 700 nm": 14, "700 to 1350 nm": 3.0}, "mean_interband_ε2_from_800_to_2500_nm": 65}, "ground_state": {"method": "r²SCAN", "program": "dft", "energy_above_hull_meV_per_atom": 24, "magnetic_order": "none"}, "notes_on_the_results": {"notes": ["The free electrons' plasma energy is 4.07 eV (4.3 across c and 3.5 along c). The plasmon is given for light polarised across c, where the crystal conducts best. With the transitions between bands, the lowest plasmon lies at 8.15 eV, where that polarisation's ε₁ rises through zero and ε₂, with the free electrons' part, is 1.7.", "For light polarised across c, the ε₂ of the transitions between bands is already over 1 at 0.3 eV, the lowest energy that is looked at, so no onset is given. A clear window, in which it stays under 1 just above the plasmon, is looked for only where the plasmon lies under 5 eV.", "The absorption of a small sphere of it in water has no strong, clear peak between 0.5 and 5 eV, but rises to 95 μm² per μm³ by 5 eV. The sphere's plasmon needs ε₁ near −3.5 and a small ε₂."]}, "run_times": {"this_property": ["r²SCAN single point with independent-particle optics (16 atoms, 256 k-points, 292 bands, k·p interpolation between the k-points): 9.1 min on 4 vCPUs (Intel Xeon)."]}}